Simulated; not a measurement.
{"formula": "Cs3AuGe4", "space_group": "Pmmn", "property": "large polarons", "method": {"name": "r²SCAN, by Fröhlich's model and Feynman's solution of it, from the band masses, the Born charges and the vibrations at Γ", "program": "dft", "known_error": "In our tests on six simple semiconductors and halides, the electrons' coupling lay within 20% of the value that follows from measurements in five (listed by Devreese, arXiv:cond-mat/0004497) and was half of it in CuCl (whose measured phonon we took from memory), and holes, edges of d or f bands and compounds of Pb, Bi or Po weren't tested."}, "notes": ["Spin–orbit coupling is left out. Where an edge is made of the levels of Au, other than s levels, it can change that carrier's mass severalfold, and the other values change with the mass.", "Masses are in electron masses, at the polar phonons' energy from each band edge, and α is the Fröhlich coupling. The model leaves out short-range forces, which can trap a carrier whatever its α.", "Here k is in the reciprocal vectors of the cell that is given.", "The remaining notes are on the crystal's structure and ground state.", "In an intermetallic compound, boride, carbide or silicide of a transition metal, the gap in r²SCAN can be too wide as well as too narrow.", "With spin–orbit coupling a gap in r²SCAN is usually too narrow, so it needn't be nearer the real one than the gap without."], "caution": "Some of these results are doubtful; see the notes after them.", "structure": {"origin_choice": 2, "cell": {"a": 7.268, "b": 13.158, "c": 6.162}, "sites": [["Cs", "2a", 0.25, 0.25, 0.0675], ["Cs", "4e", 0.25, 0.0159, 0.6572], ["Au", "2b", 0.25, 0.75, 0.8027], ["Ge", "4e", 0.25, 0.6461, 0.1658], ["Ge", "4f", 0.5636, 0.25, 0.564]], "relaxed_in": "r²SCAN", "starting_structure": "a measured one from the Crystallography Open Database"}, "values": {"electron_frohlich_coupling": null, "electron_polaron_binding_meV": null, "electron_polaron_mass_m_e": null, "hole_frohlich_coupling": null, "hole_polaron_binding_meV": null, "hole_polaron_mass_m_e": null, "mean_longitudinal_polar_phonon_meV": null}, "ground_state": {"method": "r²SCAN", "program": "dft", "energy_above_hull_meV_per_atom": 0, "magnetic_order": "none"}, "notes_on_the_results": {"notes": ["A polar vibration is so soft that the coupling depends on small errors in the forces. The lowest polar one lies at 30 cm⁻¹, and its kinetic energy is 85% Cs. Adding (2.5 meV)² to the square of each vibration's energy changes the coupling by more than our limit of 8%.", "ε∞ is 7.79 and ε₀ is 11.5, and 1/ε∞ − 1/ε₀, as a mean over directions, is 0.0493. The longitudinal polar modes that screen most lie between 4 and 12 meV. Of all this, only ε∞ counts as a value.", "Electrons, at the zone-boundary point k = (0.5, 0.5, 0): the conductivity mass is 0.68, and α uses ⟨√m⟩² = 0.73, over 2 bands. Summed over the polar modes, α is 1.87, and with a mean phonon of 8 meV the length √(ħ/2mω) is 25.1 Å. The polaron is bound by 15.8 meV, and its mass is 0.95. The bands' mixing, which is left out, would make the polaron heavier. None of these numbers for the electrons counts as a value, since they rest on that soft vibration.", "Holes, at a point near k = (0.25, 0.37, 0): the conductivity mass is 0.53, and α uses ⟨√m⟩² = 0.83, over 2 bands. Summed over the polar modes, α is 2.28, and with a mean phonon of 8 meV the length √(ħ/2mω) is 23.8 Å. The polaron is bound by 19.2 meV, and its mass is 1.0. With the band's anisotropy, the coupling is taken to add to the polaron's mass as α = 3.21 would in a round band. The bands' mixing, which is left out, would make the polaron heavier. By direction and band, the masses run from about 0.18 to 17 or more, so one mass stands for them only roughly. None of these numbers for the holes counts as a value, since they rest on that soft vibration, and since in r²SCAN another valley at a point near k = (0.48, 0.4, 0.5), or a flat stretch of the band, lies within 0.05 eV of their edge, and the model leaves that out.", "The lowest vibration at Γ, at 19 cm⁻¹, is too near zero to tell whether the crystal would distort.", "With so narrow a calculated gap, ε∞ and a light band's mass can be far off, and the polarons' values with them."]}, "run_times": {"this_property": ["r²SCAN DFPT Γ-point phonons, permittivity and Born charges with their ground state (16 atoms, 48 k-points, 168-point k-mesh for the density and further k-points of its own for the field's response): 4.0 min on 16 vCPUs (AMD EPYC).", "r²SCAN single point with band energies, 2 runs (16 atoms, 18 k-points): 19 s (bands at 56 k-points) and 37 s (bands at 197 k-points) on 16 vCPUs (AMD EPYC).", "r²SCAN single point with band energies, 3 runs (16 atoms, 18 k-points): from 13 s (bands at 1 k-point) to 27 s (bands at 17 k-points) on 4 vCPUs (AMD EPYC), summing to 60 s.", "Together these used 83 vCPU-minutes."]}}